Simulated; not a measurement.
{"formula": "TlBi2NiO6", "space_group": "R3", "property": "band gap", "method": {"name": "HSE06, without phonons or spin–orbit coupling, but for the values that name the coupling", "program": "dft", "known_error": "In our tests on 44 magnetic insulators of 3d metals, HSE06 missed the measured gap, mostly an edge of absorption, by 0.7 eV on average, and was usually too wide."}, "notes": ["The least direct gap is taken within one spin.", "HSE06's band edges were sought on its k-mesh, at points where the ground state's bands lie at or near their edges, and where its own levels pointed to a narrower gap. So a place that symmetry doesn't fix is usually taken from those bands, and is only rough.", "HSE06 can hold up moments and open a false gap in a compound that is really a metal, as many with one d electron or a mixed valence are.", "That is with the moments along c, and is only an estimate, since a magnet's band edges may be other states in the two methods.", "Coordinates of k are in the reciprocal axes of the conventional cell.", "The remaining notes are on the crystal's structure and ground state.", "r²SCAN+U can choose the wrong magnetic order, or give one to a crystal that really has none."], "structure": {"cell": {"a": 5.719, "c": 14.714}, "sites": [["Tl", "3a", 0, 0, 0], ["Bi", "3a", 0, 0, 0.2169], ["Bi", "3a", 0, 0, 0.7295], ["Ni", "3a", 0, 0, 0.5139], ["O", "9b", 0.0135, 0.2838, 0.6101], ["O", "9b", 0.0189, 0.6177, 0.7831]], "relaxed_in": "r²SCAN+U (U = 2.4 eV on Ni)", "starting_structure": "a calculated one from the Alexandria database"}, "values": {"band_gap_eV": 0.83, "gap_type": "between opposite spins", "valence_top_at": "near k = (0.04, 0.32, 0.9)", "conduction_bottom_at": "Γ", "least_direct_gap_eV": 1.18, "least_direct_gap_at": "zone-boundary point k = (0, 0, 1.5)", "band_gap_with_spin_orbit_eV": 0.81, "sizes_of_the_largest_moments_within_atomic_spheres_μB": {"Ni": 1.75, "O": 0.2, "Bi": 0.1}}, "ground_state": {"method": "r²SCAN+U", "program": "dft", "energy_above_hull_meV_per_atom": 97, "band_gap_eV": 0.28, "band_gap_with_spin_orbit_eV": 0.26, "magnetic_order": "ferromagnetic"}, "notes_on_the_results": {"notes": ["The valence top is in the majority spin, and the conduction bottom in the other.", "The gap with spin–orbit coupling is HSE06's, less the 0.02 eV that the coupling takes from the gap in r²SCAN+U on this structure.", "The coupling changes the ground state's gap by at most a third, and on average narrows its direct gaps by under a third of the least one, so the bands are taken not to be inverted by it."]}, "run_times": {"this_property": ["HSE06 single point with band energies, 3 runs (10 atoms, 4×4×4 k-mesh, spin-polarised): from 43 s (bands at 2 k-points) to 56 s (bands at 3 k-points) on 16 vCPUs (AMD EPYC), summing to 2.5 min.", "PBEsol+U single point, 2 runs (10 atoms, 16 k-points, spin-polarised): 4 s each on 4 vCPUs (AMD EPYC).", "PBEsol+U search for the lowest filling of the orbitals (10 atoms, 16 k-points, spin-polarised, light settings): 5 s on 4 vCPUs (AMD EPYC).", "Together these used 40 vCPU-minutes."]}}